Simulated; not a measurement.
{"formula": "Hg2(AsO4)F", "space_group": "C2/c", "property": "point defect", "of": {"defect": "F vacancy"}, "method": {"name": "HSE06 supercell at one k-point, with the atoms held where r²SCAN left them after a search in PBEsol, and corrected for its size", "program": "VASP 6.6.1, with our DFT code for the band gap and the permittivities, and pydefect 0.10.1 for the correction", "known_error": "Seven anion vacancies' levels were 0.5 eV from measured ones on average."}, "notes": ["Charges from +1 to −1 were calculated, in a supercell of 96 atoms whose images lie 11.8 Å apart. There, at one mean-value k-point, away from Γ, VASP relaxed five defect structures with PBEsol, and then, with r²SCAN, the best at each charge that the defect held. A relaxation stops, often at its first step in the second functional, once it is predicted to gain under 4 meV more in the first or 8 meV in the second, and that gain is counted. One that runs out of steps may have up to 50 meV left. The size correction (after Kumagai and Oba) uses a static permittivity of 10.7 to 15.9 by axis.", "A shallow level's depth isn't the hybrid's own, since the model takes its mass and permittivity from the study in r²SCAN.", "The remaining notes are on the crystal's structure and ground state.", "The gap in r²SCAN is typically 20 to 30% too narrow, by our tests."], "caution": "Some of these results are doubtful; see the notes after them.", "structure": {"cell": {"a": 14.915, "b": 6.748, "c": 11.815, "beta": 124.04}, "sites": [["Hg", "8f", 0.0527, 0.2473, 0.4868], ["Hg", "8f", 0.1518, 0.3871, 0.8414], ["As", "8f", 0.1777, 0.1076, 0.3053], ["O", "8f", 0.0852, 0.0593, 0.1381], ["O", "8f", 0.1358, 0.2995, 0.3575], ["O", "8f", 0.1878, 0.0847, 0.904], ["O", "8f", 0.2034, 0.3414, 0.6752], ["F", "8f", 0.0124, 0.4147, 0.8913]], "relaxed_in": "r²SCAN", "starting_structure": "a guess, made by putting other elements into another crystal's structure, and relaxing or resizing it with learned potentials"}, "values": {"host_band_gap_eV": 2.21, "stable_charges": [1, 0], "transition_levels": [{"charges": "+1/0", "above_valence_band_eV": 2.18, "below_conduction_band_eV": 0.03, "kind": "shallow donor"}]}, "ground_state": {"method": "r²SCAN", "program": "our DFT code", "energy_above_hull_meV_per_atom": 0, "magnetic_order": "none"}, "notes_on_the_results": {"notes": ["VASP then ran HSE06 on two of the defect's structures and on the perfect cell, with the atoms held. Those are the states that were stable in r²SCAN or might become so, and the hybrid hasn't tested any other charge. The valence-band top is the perfect cell's highest level, moved by r²SCAN's step from its k-point to the true top, and the gap of 2.2 eV is HSE06's by our DFT code. These values leave out spin–orbit coupling, which narrows the ground state's gap by 0.05 eV.", "As the Fermi level rises through the gap, the defect's charge goes from +1 to 0. (+1/0) is shallow: no deeper state of its electron was found, and a hydrogen-like model with a calculated band mass of 0.33 free-electron masses binds it by roughly 0.03 eV. No negative state was found to be stable in the gap.", "Counting from the valence-band top, the study from r²SCAN's energies, in the same gap, has (+1/0) shallow, about 0.03 eV from the conduction-band bottom by a hydrogen-like model.", "At a charge of +1, its 4 nearest Hg (at first 2.42 to 2.47 Å away) move about 0.2 Å outwards, and its 2 nearest O (at first 2.84 to 2.90 Å away) move about 0.1 Å inwards.", "In HSE06 some of the charge is in a band at a charge of 0, so that state is left out.", "These further numbers aren't settled. A state at a charge of 0 isn't counted, since some of the charge is in a band. If it is counted, then by HSE06's own states, at +1 and 0, (+1/0) lies 0.19 eV inside the conduction band. The energy of so spread an electron depends on the cell. At its one k-point, the perfect crystal's lowest empty level lies 0.41 eV above the conduction-band bottom, and the electron gains up to 0.09 eV by exchange with itself."]}, "run_times": {"this_property": ["Our DFT code, r²SCAN single point (32 atoms, 24 k-points): 27 s on 4 vCPUs (Intel Xeon).", "Our DFT code, r²SCAN single point (32 atoms, 72 k-points): 18 s on 16 vCPUs (Intel Xeon).", "Our DFT code, HSE06 single point with band energies (32 atoms, 45 k-points, bands at 1 k-point): 8.7 min on 32 vCPUs (Intel Xeon).", "Our DFT code, r²SCAN single point with band energies (32 atoms, 45 k-points, bands at 4 k-points): 13 s on 16 vCPUs (AMD EPYC).", "Our DFT code, r²SCAN DFPT Γ-point phonons, permittivity and Born charges with their ground state (32 atoms, 60 k-points, further k-points of its own for the field's response): 14 min on 16 vCPUs (Intel Xeon).", "pydefect, finite-size charge corrections, 5 runs: 2 s each on 4 vCPUs, summing to 10 s.", "Its runs, timed or not, include those on the perfect crystal, and the semilocal search for the defect's structures."]}}